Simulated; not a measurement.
{"formula": "Zn2Ga2O5", "space_group": "R3m", "property": "phonon spectrum", "method": {"name": "harmonic phonons by finite displacements in r²SCAN", "program": "The DFT code for the forces and phonopy 4.13 for the interpolation, with our own scripts for the force constants and sums", "known_error": "In our tests of r²SCAN on insulators without moments, the highest optical frequency at Γ, without any longitudinal shift, was typically 1.3% from the measured one (91 crystals) and the entropy at 298 K 1.2% (62), with nine in ten within about 6 and 4%, but one soft polar mode was 30% too low."}, "notes": ["The force constants are from frozen waves at 8 distinct wavevectors, on a superlattice that is at least 12 Å across.", "The LO–TO splitting is from Born charges and ε∞ found by perturbation theory with r²SCAN.", "The optical frequencies at Γ are without the shift of the longitudinal modes.", "The sums over the modes are given whether or not the crystal survives to each temperature, and leave out anharmonicity and thermal expansion.", "An instability between the calculated wavevectors could be missed, as could a weak one to a uniform strain.", "The Debye temperature is that of a Debye spectrum with the same mean frequency, and can lie far from the usual one, which rests on the sound waves.", "The dispersion's lines are in the reciprocal axes of the conventional cell, and run from Γ up to the wave that doubles the primitive cell. A point with * is interpolated, which is least sure for the lowest branches, and can make a real mode imaginary. At ζ = 0 the longitudinal modes have their shift for that direction.", "Wavevectors q are in the reciprocal axes of the conventional cell.", "The remaining notes are on the crystal's structure and ground state.", "The gap of an oxide of Zn, Cd, In or tetravalent Sn in r²SCAN is often half the real one."], "values": {"has_imaginary_modes": false, "highest_frequency_cm-1": 758, "optical_frequencies_at_gamma_cm-1": [64, 64, 93, 93, 142, 142, 184, 204, 266, 266, 277, 314, 333, 333, 451, 451, 454, 454, 500, 569, 617, 652, 685, 685], "highest_longitudinal_frequency_at_gamma_cm-1": 736, "frequencies_at_zone_boundary_cm-1": {"q = (0, 0, 3/2)": [36, 36, 49, 49, 96, 96, 103, 108, 142, 142, 249, 266, 266, 273, 333, 333, 437, 451, 451, 454, 454, 569, 595, 636, 652, 685, 685], "q = (1/2, 0, 1/2)": [90, 121, 123, 143, 152, 158, 159, 179, 242, 248, 268, 288, 300, 380, 384, 398, 410, 440, 480, 485, 494, 560, 573, 588, 597, 701, 741], "q = (0, 1/2, 1)": [94, 121, 123, 138, 152, 155, 165, 179, 238, 247, 273, 284, 303, 378, 385, 398, 408, 443, 479, 485, 493, 559, 575, 586, 597, 701, 741]}, "dispersion_cm-1": {"(ζ, 0, 0)": {"ζ = 0": [0, 0, 0, 64, 64, 93, 93, 142, 142, 184, 204, 266, 277, 314, 333, 333, 347, 451, 453, 454, 500, 550, 569, 617, 651, 685, 736], "ζ = 3/4": [70, 94, 104, 109, 117, 150, 163, 181, 191, 236, 248, 255, 268, 280, 352, 371, 415, 447, 470, 475, 522, 534, 571, 590, 626, 693, 758], "ζ = 3/2": [94, 121, 123, 138, 152, 155, 165, 179, 238, 247, 273, 284, 303, 378, 385, 398, 408, 443, 479, 485, 493, 559, 575, 586, 597, 701, 741]}, "(ζ, ζ, 0)": {"ζ = 0": [0, 0, 0, 64, 64, 93, 93, 142, 142, 184, 204, 266, 277, 314, 333, 333, 347, 451, 453, 454, 500, 550, 569, 617, 651, 685, 736], "ζ = 1/3*": [118, 131, 135, 148, 156, 168, 226, 234, 238, 242, 259, 295, 338, 358, 361, 367, 409, 465, 482, 524, 538, 551, 556, 580, 582, 720, 733], "ζ = 1/2": [94, 121, 123, 138, 152, 155, 165, 179, 238, 247, 273, 284, 303, 378, 385, 398, 408, 443, 479, 485, 493, 559, 575, 586, 597, 701, 741]}, "(0, 0, ζ)": {"ζ = 0": [0, 0, 0, 64, 64, 93, 93, 142, 142, 188, 204, 266, 266, 286, 333, 333, 437, 451, 451, 454, 454, 569, 595, 635, 652, 685, 685], "ζ = 3/4*": [21, 21, 54, 58, 58, 95, 95, 142, 142, 153, 231, 266, 266, 281, 333, 333, 437, 451, 451, 454, 454, 569, 595, 635, 651, 685, 685], "ζ = 3/2": [36, 36, 49, 49, 96, 96, 103, 108, 142, 142, 249, 266, 266, 273, 333, 333, 437, 451, 451, 454, 454, 569, 595, 636, 652, 685, 685]}}, "density_of_states": {"bin_width_cm-1": 40, "percent_of_modes": [0, 2, 9, 12, 6, 6, 9, 4, 4, 7, 3, 7, 7, 5, 8, 2, 0, 4, 4]}, "mean_frequency_cm-1": 353, "mean_frequency_by_element_cm-1": {"Zn": 194, "Ga": 226, "O": 467}, "debye_temperature_of_the_mean_frequency_K": 676, "widest_gap_cm-1": 34, "branch_groups": [{"branches": 25, "range_cm-1": [0, 651], "kinetic_energy_percent": {"O": 53, "Zn": 24, "Ga": 23}}, {"branches": 2, "range_cm-1": [685, 758], "kinetic_energy_percent": {"O": 90}}], "zero_point_energy_meV_per_atom": 65.6, "vibrational_free_energy_meV_per_atom": {"50 K": 65, "100 K": 64, "200 K": 55, "298 K": 38, "600 K": -48, "1000 K": -219}, "vibrational_entropy_J_per_K_mol_atoms": {"50 K": 1.1, "100 K": 4.7, "200 K": 12.6, "298 K": 19.5, "600 K": 34.6, "1000 K": 46.7}, "isochoric_heat_capacity_J_per_K_mol_atoms": {"50 K": 2.8, "100 K": 7.9, "200 K": 15.2, "298 K": 19.2, "600 K": 23.2, "1000 K": 24.3}, "isochoric_specific_heat_at_298_K_J_per_g_K": 0.493, "mean_on_site_force_constant_N_per_m": {"Zn": 191, "Ga": 281, "O": 229}, "rms_displacement_along_one_axis_at_298_K_Å": {"Zn": 0.08, "Ga": 0.071, "O": 0.078}, "rms_displacement_along_one_axis_at_0_K_Å": {"Zn": 0.041, "Ga": 0.038, "O": 0.053}, "rms_displacement_by_axis_at_298_K_Å": {"Zn": {"c": 0.074, "perpendicular to c": 0.082}, "Ga": {"c": 0.077, "perpendicular to c": 0.068}, "O": {"c": 0.075, "perpendicular to c": 0.079}}}, "structure": {"cell": {"a": 3.176, "c": 33.635}, "sites": [["Zn", "3a", 0, 0, 0], ["Zn", "3a", 0, 0, 0.1598], ["Ga", "3a", 0, 0, 0.4133], ["Ga", "3a", 0, 0, 0.5798], ["O", "3a", 0, 0, 0.08], ["O", "3a", 0, 0, 0.2183], ["O", "3a", 0, 0, 0.3538], ["O", "3a", 0, 0, 0.4728], ["O", "3a", 0, 0, 0.9415]], "relaxed_in": "r²SCAN", "starting_structure": "a calculated one from the Alexandria database"}, "ground_state": {"method": "r²SCAN", "program": "dft", "energy_above_hull_meV_per_atom": 89, "magnetic_order": "none"}, "notes_on_the_results": {"notes": ["The zone's boundary is listed only where a wave doubles the cell. The softest mode there has 51% of its kinetic energy on Zn, 30% on Ga and 19% on O, and moves the atoms mostly perpendicular to c."]}, "run_times": {"this_property": ["r²SCAN single point (9 atoms, 512 k-points): 15 s on 4 vCPUs (AMD EPYC).", "r²SCAN single point, 127 runs: from 10 s (9 atoms, 512 k-points) to 93 s (36 atoms, 128 k-points) on 16 vCPUs (AMD EPYC), summing to 74 min.", "r²SCAN DFPT permittivity and Born charges with their ground state (9 atoms, 169 k-points, further k-points of its own for the field's response): 52 s on 4 vCPUs (AMD EPYC 9R45).", "phonopy, phonon spectrum and thermal properties from given force constants (9 atoms): 3 s on 4 vCPUs (Intel Xeon).", "phonopy, phonon density of states from given force constants (9 atoms): 2 s on 4 vCPUs (Intel Xeon).", "phonopy, phonon dispersion from given force constants (9 atoms): 1 s on 4 vCPUs (Intel Xeon).", "Together these used 20 vCPU-hours."]}}